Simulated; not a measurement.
{"formula": "LuZn3GaO6", "space_group": "R3m", "property": "refractive index and optical absorption", "method": {"name": "r²SCAN by independent particles, moved to HSE06's gap, without excitons, local fields, phonons or spin–orbit coupling", "program": "dft", "known_error": "In our tests on 54 crystals with direct gaps over 1.2 eV, it missed the refractive index measured below the gap by 3% on average, while Abbe numbers were about a quarter too high, and absorption near the edge was often only half the measured."}, "notes": ["r²SCAN puts lutetium's filled 4f level too high, so it may form the valence top here or mix into it, where a real crystal's doesn't.", "The onsets share the error of HSE06's gap. In our tests on 31 oxides and halides of Zn, Cd, Ga, In, Ge, Sn or Sb, HSE06's gap was nearly always narrower than the measured one, by 0.55 eV on average.", "The remaining notes are on the crystal's structure and ground state.", "The gap of an oxide of Zn, Cd, In or tetravalent Sn in r²SCAN is often half the real one."], "structure": {"cell": {"a": 3.328, "c": 41.114}, "sites": [["Lu", "3a", 0, 0, 0], ["Zn", "3a", 0, 0, 0.136], ["Zn", "3a", 0, 0, 0.2591], ["Zn", "3a", 0, 0, 0.7408], ["Ga", "3a", 0, 0, 0.8642], ["O", "3a", 0, 0, 0.0881], ["O", "3a", 0, 0, 0.1973], ["O", "3a", 0, 0, 0.3065], ["O", "3a", 0, 0, 0.6932], ["O", "3a", 0, 0, 0.8165], ["O", "3a", 0, 0, 0.9115]], "relaxed_in": "r²SCAN", "starting_structure": "a calculated one, made by putting other elements into a structure from the Materials Project or the Crystallography Open Database and relaxing it with the learned potential PET-OMat"}, "values": {"refractive_index_at_long_wavelengths": 1.91, "electronic_permittivity": 3.64, "refractive_index_at_589_nm": 1.95, "refractive_index_at_589_nm_by_polarisation": {"across c": 1.96, "along c": 1.94}, "birefringence_at_long_wavelengths": 0.013, "birefringence_at_589_nm": 0.015, "abbe_number": 25, "onset_of_direct_absorption_at_1_per_μm_eV": 3.31, "onset_above_band_gap_eV": 0.03, "onset_of_direct_absorption_at_10_per_μm_eV": 4.75, "direct_absorption_at_589_nm_per_μm": 0, "efficiency_of_an_ideal_solar_cell_0.5_μm_thick_by_direct_absorption_percent": 2.1}, "ground_state": {"method": "r²SCAN", "program": "dft", "energy_above_hull_meV_per_atom": 33, "magnetic_order": "none"}, "notes_on_the_results": {"notes": ["Every transition is moved up by 1.27 eV, which makes the least direct gap 3.29 eV, as in HSE06. That is also its band gap.", "The transition across r²SCAN's least direct gap, at Γ, is allowed: its Kane energy 2|p|²/m is 2.23 eV, as a mean over polarisations (3.3 across c and 0.00 along c). That is summed over the 2 transitions within about 0.03 eV of the lowest.", "Some polarisation reaches 1 per μm at 3.30 eV, and at 3.52 eV all of them do, a spread of 0.22 eV. By axis, it is first reached at 3.30 eV across c and 3.52 eV along c.", "Up to 10 eV, the mean ε₂, smoothed by 0.1 eV, has a peak of 3.3 at 9.6 eV."]}, "run_times": {"this_property": ["HSE06 single point with band energies (11 atoms, 100 k-points, bands at 1 k-point): 28 s on 16 vCPUs (Intel Xeon).", "r²SCAN single point with independent-particle optics (11 atoms, 169 k-points, 91 bands, k·p interpolation between the k-points): 93 s on 4 vCPUs (Intel Xeon).", "r²SCAN single point with independent-particle optics (11 atoms, 169 k-points, 1 k-point for the optics, 21 empty bands): 46 s on 4 vCPUs (Intel Xeon).", "Together these used 17 vCPU-minutes."]}}